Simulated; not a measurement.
{"formula": "Rb2ZnGe2O6", "space_group": "C222_1", "property": "spin–orbit splittings at the band edges", "method": {"name": "r²SCAN with spin–orbit coupling", "program": "dft", "known_error": "In our tests on 11 semiconductors with no atom heavier than tellurium, r²SCAN's split-off energies were typically 5% under the measured ones (in Carrier and Wei, arXiv:cond-mat/0403409), while its gaps are usually too narrow, and its spin splittings have had only one test against measurement (Sakano et al., arXiv:1205.3005)."}, "notes": ["The bands, and so the gap, were made self-consistent with spin–orbit coupling, with no atom moved.", "The remaining notes are on the crystal's structure and ground state.", "The gap in r²SCAN is typically 20 to 30% too narrow, by our tests."], "structure": {"cell": {"a": 6.609, "b": 9.86, "c": 10.962}, "sites": [["Rb", "8c", 0.1152, 0.1738, 0.0752], ["Zn", "4b", 0, 0.8085, 0.25], ["Ge", "8c", 0.1555, 0.4828, 0.8607], ["O", "4a", 0.5129, 0, 0], ["O", "4b", 0, 0.4375, 0.25], ["O", "8c", 0.1269, 0.0798, 0.625], ["O", "8c", 0.1964, 0.313, 0.83]], "relaxed_in": "r²SCAN", "starting_structure": "a guess, made by putting other elements into another crystal's structure, and relaxing or resizing it with learned potentials"}, "values": {"r²SCAN_gap_without_the_coupling_eV": 3.62, "r²SCAN_gap_with_the_coupling_eV": 3.62, "valence_top_at": "Γ", "conduction_bottom_at": "Γ", "valence_spin_splitting_meV": 0, "valence_spin_splitting_coefficient_α_eV_Å": "under 0.05", "conduction_spin_splitting_meV": 0, "conduction_spin_splitting_coefficient_α_eV_Å": "under 0.05"}, "ground_state": {"method": "r²SCAN", "program": "dft", "energy_above_hull_meV_per_atom": 0, "magnetic_order": "none"}, "notes_on_the_results": {"notes": ["Without the coupling, neither edge is a threefold level that lies clear of the other bands, so no split-off energy is given.", "Spins at the valence edge: the band's two branches lie within 1 meV of each other. Near Γ they have no splitting that is linear in k, or one with a coefficient under 0.05 eV Å. The fit gives about 0.014, which is too small to be resolved here.", "Spins at the conduction edge: the band's two branches lie within 1 meV of each other. Near Γ they have no splitting that is linear in k, or one with a coefficient under 0.05 eV Å."]}, "run_times": {"this_property": ["r²SCAN+SOC single point with band energies (22 atoms, 32 k-points, with a search for the band edges over many further k-points): 1.8 min on 16 vCPUs (AMD EPYC)."]}}